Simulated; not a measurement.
{"formula": "C18H9N5", "space_group": "P-1", "property": "orbital make-up of the electronic states", "method": {"name": "r²SCAN+rVV10, with Löwdin's projections of the states", "program": "our DFT code", "known_error": "In our tests on 61 crystals, our DFT code and VASP agreed within 0.05 eV on a centre and 1 point on a share nine times in ten, but another choice of orbitals often changes a share by 10 to 60% of itself, and typically moves a centre by 0.1 eV, or by 0.3 for an early metal's d and 0.7 for a metal's p."}, "notes": ["Our DFT code projects the states on free atoms' orbitals, made orthogonal by Löwdin's method, and our own script averages over energy, so counts and shares are approximate.", "A shell's centre is the mean energy of the middle 80% of its filled states, over all its element's atoms, and its marks are the means around their 10% and 90% points. Its count includes its share of the bonds, so a formally empty shell has one too.", "What a shell has below the lowest energy that is counted, as in the 2s bands of N, O and F, is left out, so its count can be short.", "Energies are from the valence-band top, and states are counted down to −12 eV. A shell may have gaps between its marks, so its centre is a mean and needn't be a level. Weight in a distant band can pull a mark far out, and the centre too.", "The shares of the highest filled and the lowest empty state are means over any states that are degenerate with them. Those within 0.3 eV can differ, since a flatter band nearby can outweigh that state.", "The rest of the states lies in shells that aren't named, such as most elements' outer s, or in no orbital, as between the atoms."], "caution": "The crystal's structure or ground state is in some doubt; see the notes after the results.", "values": {"filled_shells": {"C 2p": {"electrons_per_atom": 2.6, "centre_eV": -5.08, "lower_mark_eV": -9.4, "upper_mark_eV": -1.5}, "H 1s": {"electrons_per_atom": 0.6, "centre_eV": -6.28, "lower_mark_eV": -10.0, "upper_mark_eV": -3.0}, "N 2p": {"electrons_per_atom": 3.6, "centre_eV": -3.99, "lower_mark_eV": -8.3, "upper_mark_eV": -1.5}}, "shares_within_0.3_eV_of_the_valence_band_top_percent": {"C 2p": 65, "N 2p": 33, "the rest": 1}, "shares_within_0.3_eV_of_the_conduction_band_bottom_percent": {"C 2p": 75, "N 2p": 22, "the rest": 2}, "shares_of_the_highest_filled_state_percent": {"C 2p": 73, "N 2p": 26, "the rest": 1}, "shares_of_the_lowest_empty_state_percent": {"C 2p": 76, "N 2p": 22, "the rest": 2}}, "structure": {"cell": {"a": 6.915, "b": 7.6, "c": 13.241, "alpha": 78.84, "beta": 77.65, "gamma": 75.14}, "sites": [["C", "2i", 0.1192, 0.263, 0.0986], ["C", "2i", 0.1467, 0.0437, 0.2733], ["C", "2i", 0.1653, 0.0868, 0.166], ["C", "2i", 0.1637, 0.8059, 0.4255], ["C", "2i", 0.184, 0.8575, 0.3154], ["C", "2i", 0.2246, 0.0571, 0.9922], ["C", "2i", 0.2259, 0.9531, 0.0986], ["C", "2i", 0.2398, 0.7216, 0.2486], ["C", "2i", 0.265, 0.7678, 0.1397], ["C", "2i", 0.2709, 0.5334, 0.2937], ["C", "2i", 0.2892, 0.9861, 0.899], ["C", "2i", 0.3007, 0.0916, 0.7933], ["C", "2i", 0.3012, 0.28, 0.7744], ["C", "2i", 0.3041, 0.3772, 0.6743], ["C", "2i", 0.3152, 0.0032, 0.7072], ["C", "2i", 0.3105, 0.2893, 0.5903], ["C", "2i", 0.3191, 0.1012, 0.6072], ["C", "2i", 0.3479, 0.792, 0.9034], ["H", "2i", -0.0099, 0.5408, 0.0851], ["H", "2i", 0.018, 0.4271, 0.2102], ["H", "2i", 0.1023, 0.1469, 0.325], ["H", "2i", 0.3146, 0.6584, 0.0922], ["H", "2i", 0.3045, 0.3485, 0.8381], ["H", "2i", 0.311, 0.3657, 0.5123], ["H", "2i", 0.3044, 0.5226, 0.6607], ["H", "2i", 0.3221, 0.8567, 0.7187], ["H", "2i", 0.3256, 0.0306, 0.5425], ["N", "2i", 0.0475, 0.4235, 0.1327], ["N", "2i", 0.1467, 0.7669, 0.5153], ["N", "2i", 0.1514, 0.2419, 0.9986], ["N", "2i", 0.2919, 0.3805, 0.3312], ["N", "2i", 0.3953, 0.6346, 0.9016]], "relaxed_in": "r²SCAN+rVV10", "starting_structure": "a measured one from the Crystallography Open Database"}, "ground_state": {"method": "r²SCAN+rVV10", "program": "our DFT code", "energy_above_hull_meV_per_atom": 274, "magnetic_order": "none"}, "notes_on_the_results": {"notes": ["The remaining notes are on the crystal's structure and ground state.", "Its volume ends 6% smaller than in the measured structure from which it began. The calculation leaves out thermal and zero-point expansion.", "In our tests on crystals of molecules, so narrow a gap in r²SCAN+rVV10 was typically 25 to 40% narrower than HSE06's, which may itself be too narrow."]}, "run_times": {"this_property": ["Our DFT code, r²SCAN+rVV10 single point with density of states (64 atoms, 48 k-points, 360-point k-mesh for the density of states): 2.8 min on 16 vCPUs (AMD EPYC)."]}}